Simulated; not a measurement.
{"formula": "BiCu3S3", "space_group": "P2_12_12_1", "property": "a first look at the phonon spectrum and its stability", "method": {"name": "harmonic phonons in a learned potential, starting from the crystal as relaxed in r²SCAN", "program": "the learned potential PET-OMat", "settings": {"potential": "PET-OMat"}, "run_in": "PET-OMat", "by_quantity": ["standard entropy: PET-OMat, harmonic, on a structure that the potential relaxed and DFT didn't, at 298 K", "heat capacity: PET-OMat, harmonic, at constant volume, on a structure that the potential relaxed and DFT didn't, at 298 K", "highest phonon at Γ without LO–TO splitting: PET-OMat, harmonic, on a structure that the potential relaxed and DFT didn't"], "in_general": "The potential, and not DFT, relaxes the crystal. Force constants come from moving each atom in a supercell. A potential has no electric fields or spins, so the LO–TO splitting is missing. In PET-MAD, 14 of 217 non-magnetic crystals known at room temperature have imaginary modes, and nine in ten of the stable ones' entropies lie within 8% of measured ones (CRC Handbook; Robie and Hemingway, 1995). The potential gives the forces, and no DFT is run. Our own scripts relax the crystal, and find the force constants and frequencies at the calculated wavevectors. phonopy interpolates, and the scripts sum over its modes."}, "notes": ["Dispersion: every mode's frequency in cm⁻¹ along three lines from Γ, in the reciprocal axes of the conventional cell, up to the wave that doubles the primitive cell. A point with * is interpolated."], "values": {"has_no_imaginary_phonon_by_a_learned_potential": true, "lowest_optical_phonon_at_Γ_(negative_if_imaginary)_by_a_learned_potential_in_cm⁻¹": 29, "highest_phonon_at_Γ_without_the_LO_shift_by_a_learned_potential_in_cm⁻¹": 334, "lowest_phonon_among_the_waves_that_double_the_cell_(negative_if_imaginary)_by_a_learned_potential_in_cm⁻¹": 22, "most_imaginary_phonon_(negative_or_0_if_there_is_none)_by_a_learned_potential_in_cm⁻¹": 0, "top_of_the_phonon_spectrum_by_a_learned_potential_in_cm⁻¹": 334, "mean_phonon_frequency_by_a_learned_potential_in_cm⁻¹": 161, "ratio_of_the_lowest_phonon_gap's_upper_edge_to_its_lower_(1_if_there_is_no_gap)_by_a_learned_potential": 1.06, "zero-point_energy_by_a_learned_potential_in_meV_per_atom": 30.0, "vibrational_entropy_at_298_K_by_a_learned_potential_in_J/(K·mol_of_atoms)": 38.3, "harmonic_heat_capacity_at_298_K_by_a_learned_potential_in_J/(K·mol_of_atoms)": 23.3}, "structure": {"cell": {"a": 6.659, "b": 7.73, "c": 10.46}, "sites": [["Bi", "4a", 0.1232, 0.1961, 0.263], ["Cu", "4a", 0.0256, 0.5599, 0.5417], ["Cu", "4a", 0.0645, 0.1734, 0.5962], ["Cu", "4a", 0.1282, 0.3637, 0.9145], ["S", "4a", 0.0932, 0.8088, 0.4271], ["S", "4a", 0.1019, 0.8271, 0.0585], ["S", "4a", 0.118, 0.5514, 0.7491]], "relaxed_in": "r²SCAN", "starting_structure": "a measured one from the Crystallography Open Database"}, "notes_on_the_results": {"notes": ["Harmonic phonons in the learned potential PET-OMat, which learned PBE, from moving each atom in a supercell at least 13 Å across. The potential itself relaxed the crystal, to 19.33 Å³ per atom, and every value here is for that structure, which DFT didn't relax. The potential has no electric fields, so a polar insulator's LO–TO splitting is missing, and the top of its spectrum may be too low.", "Stability: no mode is imaginary at the wavevectors that were calculated, and the interpolation finds none between them, though it can miss a weak instability to a uniform strain.", "At Γ the optical modes are at 29, 34, 37, 43, 44, 47, 48, 49, 50, 50, 52, 52, 54, 54, 56, 59, 61, 63, 64, 66, 67, 71, 75, 77, 80, 81, 81, 92, 94, 94, 100, 110, 112, 114, 115, 116, 120, 130, 132, 135, 145, 150, 150, 154, 161, 192, 196, 197, 198, 220, 226, 227, 229, 230, 241, 246, 247, 249, 255, 264, 264, 270, 271, 273, 274, 276, 283, 288, 289, 292, 293, 296, 303, 309, 313, 323, 326, 326, 331, 332 and 334 cm⁻¹. No mode elsewhere is higher.", "On the zone's boundary, where a wave doubles the cell, the lowest mode at each point is 22 cm⁻¹ at q = (0, 0, 1/2), 24 cm⁻¹ at q = (0, 1/2, 0), 26 cm⁻¹ at q = (1/2, 0, 0), 27 cm⁻¹ at q = (1/2, 0, 1/2), 29 cm⁻¹ at q = (0, 1/2, 1/2), 32 cm⁻¹ at q = (1/2, 1/2, 1/2) and 34 cm⁻¹ at q = (1/2, 1/2, 0). The softest has 56% of its kinetic energy on Cu, 29% on Bi and 15% on S, and moves the atoms mostly along b. Cu moves furthest. Here q is in the reciprocal axes of the conventional cell.", "Branches, with each element's share of their kinetic energy: 40 from 0 to 120 cm⁻¹ (61% Cu, 27% Bi, 13% S); 8 from 127 to 161 cm⁻¹ (80% Cu, 14% S); 4 from 192 to 203 cm⁻¹ (71% S, 28% Cu); 32 from 219 to 334 cm⁻¹ (84% S, 13% Cu). The widest gap between them spans 31 cm⁻¹. The lowest gap runs from 120 to 127 cm⁻¹, and the frequency of its upper edge is 1.06 times that of its lower edge.", "The mean frequency is 161 cm⁻¹. By element it is 72 for Bi, 114 for Cu and 239 for S. At 298 K the root-mean-square displacement along one axis, averaged over all directions, is 0.130 Å for Bi, 0.165 Å for Cu and 0.133 Å for S.", "The zero-point energy is 30.0 meV per atom, and the vibrational free energy, with it, is −36 meV per atom at 298 K, −185 at 600 K and −442 at 1000 K. At 298 K the entropy is 38.3 and the heat capacity at constant volume 23.3 J/(K·mol of atoms), which is 93% of 3R. These leave out anharmonicity, thermal expansion and any part of the electrons or spins.", "Along (ζ, 0, 0), ζ = 0: 0 (×3), 29, 34, 37, 43, 44, 47, 48, 49, 50, 50, 52, 52, 54, 54, 56, 59, 61, 63, 64, 66, 67, 71, 75, 77, 80, 81, 81, 92, 94, 94, 100, 110, 112, 114, 115, 116, 120, 130, 132, 135, 145, 150, 150, 154, 161, 192, 196, 197, 198, 220, 226, 227, 229, 230, 241, 246, 247, 249, 255, 264, 264, 270, 271, 273, 274, 276, 283, 288, 289, 292, 293, 296, 303, 309, 313, 323, 326, 326, 331, 332, 334; ζ = 1/4*: 16, 19, 28, 32, 37, 39, 41, 41, 43, 46, 46, 50, 51, 52, 52, 54, 57, 59, 63, 63, 64, 65, 68, 68, 69, 74, 77, 78, 80, 83, 91, 93, 100, 101, 106, 110, 114, 115, 116, 120, 132, 134, 137, 145, 147, 148, 156, 159, 193, 194, 196, 198, 225, 228, 229, 229, 233, 239, 245, 247, 251, 257, 265, 267, 271, 272, 274, 275, 276, 285, 286, 289, 291, 291, 295, 303, 310, 314, 320, 325, 326, 329, 332, 334; ζ = 1/2: 26 (×2), 33 (×2), 34 (×2), 41 (×2), 46 (×2), 49 (×2), 53 (×2), 54 (×2), 58 (×2), 63 (×2), 64 (×2), 66 (×2), 73 (×2), 78 (×2), 84 (×2), 92 (×2), 99 (×2), 107 (×2), 111 (×2), 119 (×2), 137 (×2), 140 (×2), 145 (×2), 158 (×2), 193 (×2), 197 (×2), 227 (×2), 233 (×2), 237 (×2), 244 (×2), 256 (×2), 268 (×2), 274 (×2), 278 (×2), 281 (×2), 283 (×2), 292 (×2), 299 (×2), 314 (×2), 319 (×2), 327 (×2), 333 (×2).", "Along (0, ζ, 0), ζ = 0: as above; ζ = 1/4*: 14, 18, 29, 33, 33, 39, 42, 44, 46, 47, 48, 49, 50, 53, 54, 55, 56, 56, 59, 61, 62, 64, 66, 67, 70, 73, 75, 80, 82, 83, 93, 94, 97, 100, 108, 110, 113, 116, 116, 120, 128, 131, 137, 147, 149, 151, 156, 161, 193, 197, 199, 202, 219, 224, 228, 228, 232, 242, 244, 249, 250, 255, 261, 263, 270, 272, 274, 276, 277, 282, 287, 288, 294, 295, 298, 304, 309, 312, 323, 326, 327, 331, 331, 334; ζ = 1/2: 24 (×2), 33 (×2), 41 (×2), 44 (×2), 46 (×2), 48 (×2), 52 (×2), 53 (×2), 59 (×2), 60 (×2), 63 (×2), 67 (×2), 72 (×2), 76 (×2), 82 (×2), 95 (×2), 99 (×2), 105 (×2), 115 (×2), 119 (×2), 128 (×2), 144 (×2), 150 (×2), 159 (×2), 196 (×2), 202 (×2), 221 (×2), 230 (×2), 235 (×2), 249 (×2), 253 (×2), 261 (×2), 273 (×2), 277 (×2), 279 (×2), 286 (×2), 295 (×2), 303 (×2), 310 (×2), 325 (×2), 329 (×2), 333 (×2).", "Along (0, 0, ζ), ζ = 0: as above; ζ = 1/4*: 12, 13, 24, 28, 33, 38, 39, 43, 46, 47, 49, 50, 50, 53, 54, 56, 57, 58, 60, 62, 63, 63, 65, 67, 70, 72, 77, 77, 79, 80, 92, 95, 97, 100, 108, 108, 115, 116, 117, 120, 129, 130, 137, 145, 148, 153, 154, 160, 194, 196, 198, 198, 219, 221, 229, 230, 232, 240, 246, 248, 252, 258, 260, 266, 270, 272, 273, 275, 276, 282, 287, 288, 293, 293, 298, 302, 310, 313, 323, 326, 327, 330, 332, 334; ζ = 1/2: 22 (×2), 25 (×2), 35 (×2), 42 (×2), 47 (×2), 49 (×2), 54 (×2), 56 (×2), 59 (×2), 60 (×2), 64 (×2), 65 (×2), 72 (×2), 73 (×2), 79 (×2), 95 (×2), 99 (×2), 105 (×2), 116 (×2), 119 (×2), 129 (×2), 140 (×2), 151 (×2), 158 (×2), 195 (×2), 198 (×2), 219 (×2), 230 (×2), 237 (×2), 247 (×2), 256 (×2), 265 (×2), 271 (×2), 276 (×2), 282 (×2), 284 (×2), 294 (×2), 300 (×2), 312 (×2), 324 (×2), 329 (×2), 333 (×2)."]}, "run_times": {"this_calculation": ["The learned potential PET-OMat, relaxation, and finite-displacement phonons in a supercell (224 atoms, 168 displacements): 1.9 min on 4 vCPUs (AMD EPYC).", "phonopy, phonon spectrum and thermal properties from given force constants (28 atoms): 2 s on 4 vCPUs (AMD EPYC).", "phonopy, phonon dispersion from given force constants (28 atoms): 2 s on 4 vCPUs (AMD EPYC).", "Together these used 7.9 vCPU-minutes."]}}